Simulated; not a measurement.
{"formula": "Pt2AgSi4", "space_group": "R-3m", "property": "relaxed structure and formation energy", "method": {"name": "r²SCAN", "program": "dft", "known_error": "On alloys and other crystals with few anions or none in our tests, it missed measured formation enthalpies by 0.05 eV per atom and volumes by 1.5% on average. Its competing phases and elements may have used any of our builds. Put on one zero, their energies agreed within 0.13 meV per atom in nine of ten, but about one magnetic run in fifty ended in another state."}, "notes": ["A learned potential took the relaxation's first steps, and DFT finished it. No distortion of lower symmetry was looked for, except any that an order of spins or orbitals brings, so the crystal may be unstable against one.", "The values with spin–orbit coupling rest on a further run, with no atom moved. All the others leave it out.", "The hull is built from a list of measured and predicted phases of these elements, in the same method. Most of those were relaxed by a learned potential and then loosely by DFT, which in a few left the potential's cell as it was.", "In our tests the cohesive energies of 22 transition metals missed by 0.4 eV per atom on average, and a compound carries its elements' errors in proportion.", "The states at the Fermi level are averaged over about 0.1 eV.", "A label such as Si1 counts that element's sites, in the structure's order.", "The formation energy is relative to fcc Pt, fcc Ag and diamond Si.", "Our list of phases has no other structure of this formula, so none was compared."], "values": {"formation_energy_eV_per_atom": -0.296, "energy_above_hull_meV_per_atom": 98, "cohesive_energy_eV_per_atom": 5.0, "band_gap_eV": 0.0, "states_at_fermi_level_per_eV_per_atom": 0.28, "unenhanced_sommerfeld_coefficient_mJ_per_K2_per_mol_of_atoms": 0.65, "density_g_per_cm3": 8.58, "volume_Å3_per_atom": 16.87, "magnetic_order": "none", "formation_energy_with_spin_orbit_eV_per_atom": -0.298, "band_gap_with_spin_orbit_eV": 0.0, "states_at_fermi_level_with_spin_orbit_per_eV_per_atom": 0.27, "dimensions_of_bonding": 3, "is_polar": false, "nearest_neighbours_Å": {"Pt–Si": 2.43, "Pt–Ag": 2.7}, "neighbours": {"Pt": "7 Si (3 at 2.43, 1 at 2.44 and 3 at 2.51 Å) and 1 Ag at 2.70 Å", "Ag": "2 Pt at 2.70 Å and 6 Si at 2.84 Å", "Si1": "4 Pt (3 at 2.43 and 1 at 2.44 Å) and 6 Si (3 at 2.82 and 3 at 2.93 Å)", "Si2": "3 Pt at 2.51 Å, 3 Ag at 2.84 Å and 3 Si at 2.93 Å"}, "shortest_distances_of_other_pairs_Å": {"Pt–Pt": 3.97, "Ag–Ag": 3.97}, "lowest_mixture_of_other_formulas": [{"formula": "PtSi", "space_group": "Pnma", "share_of_atoms": 0.571, "formation_energy_eV_per_atom": -0.69, "structure_is_from": "the Materials Project"}, {"formula": "Si", "share_of_atoms": 0.286}, {"formula": "Ag", "share_of_atoms": 0.143}], "energy_above_that_mixture_meV_per_atom": 98}, "structure": {"cell": {"a": 3.975, "c": 25.892}, "sites": [["Pt", "6c", 0, 0, 0.1041], ["Ag", "3a", 0, 0, 0], ["Si", "6c", 0, 0, 0.1983], ["Si", "6c", 0, 0, 0.3982]], "relaxed_in": "r²SCAN", "before_relaxation": {"source": "a calculated one from the Alexandria database", "space_group": "R-3m", "cell": {"a": 3.991, "c": 26.165}, "sites": [["Pt", "6c", 0, 0, 0.104], ["Ag", "3a", 0, 0, 0], ["Si", "6c", 0, 0, 0.1981], ["Si", "6c", 0, 0, 0.3963]]}}, "notes_on_the_results": {"notes": ["No lower state came from starting with parallel spins."]}, "run_times": {"relaxation_and_ground_state": ["The learned potential PET-MAD, first guess at the structure, which DFT may not use (7 atoms): 13 s on 4 vCPUs (AMD EPYC).", "r²SCAN single point, 5 runs (7 atoms): from 6 s (100 k-points, spin-polarised) to 9 s (800 k-points) on 4 vCPUs, summing to 37 s.", "r²SCAN relaxation (7 atoms, 392 k-points, 5 steps): 8 s on 4 vCPUs (AMD EPYC).", "r²SCAN single point with band energies (7 atoms, 400 k-points, bands at 276 k-points): 7 s on 16 vCPUs (AMD EPYC).", "r²SCAN single point with density of states (7 atoms, 200 k-points, 1,600-point k-mesh for the density of states): 7 s on 4 vCPUs (AMD EPYC).", "r²SCAN+SOC single point with density of states (7 atoms, 200 k-points, 1,600-point k-mesh for the density of states): 14 s on 16 vCPUs (AMD EPYC).", "Together these used 9.9 vCPU-minutes."]}}